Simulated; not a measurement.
{"formula": "Zr5Bi2", "space_group": "C2/c", "property": "orbital make-up of the electronic states", "method": {"name": "r²SCAN, with Löwdin's projections of the states", "program": "our DFT code", "known_error": "In our tests on 61 crystals, our DFT code and VASP agreed within 0.05 eV on a centre and 1 point on a share nine times in ten, but another choice of orbitals often changes a share by 10 to 60% of itself, and typically moves a centre by 0.1 eV, or by 0.3 for an early metal's d and 0.7 for a metal's p."}, "notes": ["Our DFT code projects the states on free atoms' orbitals, made orthogonal by Löwdin's method, and our own script averages over energy, so counts and shares are approximate.", "A shell's centre is the mean energy of the middle 80% of its filled states, over all its element's atoms, and its marks are the means around their 10% and 90% points. Its count includes its share of the bonds, so a formally empty shell has one too.", "Energies are from the Fermi level, and states are counted down to −17 eV. A shell may have gaps between its marks, so its centre is a mean and needn't be a level. Weight in a distant band can pull a mark far out, and the centre too.", "Densities of states are of both spins, and are converged to about 5%, except beside narrow peaks and in dips. Those at the Fermi level are averaged over about 0.1 eV, so beside a steep edge they take in its tail.", "The rest of the states lies in shells that aren't named, such as most elements' outer s, or in no orbital, as between the atoms. Most metals' empty p shells aren't projected on, so their neighbours' counts and shares take in part of that weight.", "These states are calculated without spin–orbit coupling, which would split Bi 6p."], "structure": {"cell": {"a": 15.969, "b": 5.67, "c": 7.283, "beta": 91.81}, "sites": [["Zr", "4e", 0, 0.1474, 0.25], ["Zr", "8f", 0.0725, 0.3748, 0.6079], ["Zr", "8f", 0.2127, 0.3696, 0.3219], ["Bi", "8f", 0.1397, 0.1314, 0.962]], "relaxed_in": "r²SCAN", "starting_structure": "a calculated one from the Alexandria database"}, "values": {"filled_shells": {"Zr 4d": {"electrons_per_atom": 3.1, "centre_eV": -1.46, "lower_mark_eV": -4.1, "upper_mark_eV": -0.3}, "Bi 6s": {"electrons_per_atom": 1.6, "centre_eV": -11.65, "lower_mark_eV": -12.2, "upper_mark_eV": -9.5}, "Bi 6p": {"electrons_per_atom": 3.6, "centre_eV": -3.5, "lower_mark_eV": -4.9, "upper_mark_eV": -1.6}}, "states_at_the_fermi_level_per_eV_per_atom": 0.89, "mean_states_per_eV_per_atom_in_ranges_from_the_fermi_level": {"−1.5 to 0 eV": 1.06, "−0.3 to 0 eV": 0.96, "0 to 0.3 eV": 0.88, "0 to 1.5 eV": 0.78}, "shares_at_the_fermi_level_percent": {"Zr 4d": 86, "Bi 6p": 4, "Bi 6s": 1, "the rest": 9}, "states_at_the_fermi_level_per_eV_per_atom_of_its_element": {"Zr 4d": 1.08, "Bi 6s": 0.026, "Bi 6p": 0.14}}, "ground_state": {"method": "r²SCAN", "program": "our DFT code", "energy_above_hull_meV_per_atom": 93, "magnetic_order": "none"}, "notes_on_the_results": {"notes": ["Within 1.5 eV of the Fermi level the density of states, per eV and atom and averaged over about 0.1 eV, is highest (1.35) at −0.40 eV. It stays above half of that from −1.83 to +0.28 eV, which reaches beyond those 1.5 eV. Within 1.5 eV of the Fermi level it is lowest (0.63) at +0.35 eV."]}, "run_times": {"this_property": ["Our DFT code, r²SCAN single point with density of states (14 atoms, 245 k-points, 1,296-point k-mesh for the density of states): 92 s on 16 vCPUs (AMD EPYC)."]}}